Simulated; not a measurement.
{"formula": "CaZr(AsO4)2", "space_group": "I-4m2", "property": "Bader charges", "method": {"name": "r²SCAN, with Bader's analysis of the density", "program": "our DFT code", "known_error": "In our tests on over 100 crystals, our DFT code's and VASP's mean charges of an element differed by 0.01 e in the median, and by about 0.3 e at most, in perchlorates, where our DFT code's match a calculation with all the electrons."}, "notes": ["A Bader charge is not an oxidation state: in a salt it's usually smaller, and in an alloy it also counts how the atoms share the space.", "Our own script averages the atoms' charges, and gives any maximum of the density on a bond between two like atoms of a non-metal or metalloid to those atoms.", "The remaining notes are on the crystal's structure and ground state.", "The gap in r²SCAN is typically 20 to 30% too narrow, by our tests."], "structure": {"cell": {"a": 6.945, "c": 6.153}, "sites": [["Ca", "2a", 0, 0, 0], ["Zr", "2c", 0, 0.5, 0.25], ["As", "2b", 0, 0, 0.5], ["As", "2d", 0, 0.5, 0.75], ["O", "8i", 0.1916, 0, 0.6693], ["O", "8i", 0.3234, 0, 0.0622]], "relaxed_in": "r²SCAN", "starting_structure": "a calculated one, made by putting other elements into a structure from the Materials Project or the Crystallography Open Database and relaxing it with the learned potential PET-OMat"}, "values": {"mean_charges_e": {"Ca": 1.63, "Zr": 2.78, "As": 2.84, "O": -1.26}, "mean_basin_volumes_Å3": {"Ca": 10.4, "Zr": 10.1, "As": 7.6, "O": 14.1}}, "ground_state": {"method": "r²SCAN", "program": "our DFT code", "energy_above_hull_meV_per_atom": 9, "magnetic_order": "none"}, "run_times": {"this_property": ["Our DFT code, r²SCAN single point with Bader charges (12 atoms, 256 k-points): 14 s on 4 vCPUs (AMD EPYC)."]}}